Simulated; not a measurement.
{"formula": "C8H8Br2", "space_group": "P2_1/c", "property": "effective masses", "method": {"name": "r²SCAN+rVV10 without spin–orbit coupling or phonons, as the bare bands' conductivity masses, averaged over each edge's carriers at 300 K", "program": "The DFT code and BoltzTraP2 26.3.1"}, "notes": ["A carrier's mass is the harmonic mean over directions.", "The distance to the next band is the least at one k-point, among the states within 0.1 eV of the edge.", "Coordinates of k are in the reciprocal axes of the conventional cell.", "The remaining notes are on the crystal's structure and ground state.", "In a crystal of molecules, the gap in r²SCAN+rVV10 was typically 35 to 45% narrower than by G₀W₀ in our tests."], "caution": "Some of these results are doubtful; see the notes after them.", "values": {"electron_mass_mₑ": 1.3, "electron_masses_by_direction_mₑ": {"at 12° from c": 0.96, "along b": 1.4, "at 12° from the normal to the bc plane": 1.6}, "electron_density_of_states_mass_mₑ": 1.2, "effective_density_of_conduction_states_at_300_K_per_cm3": 3.4e+19, "conduction_bottom_at": "zone-boundary point k = (0.5, 0, 0)", "distance_to_the_next_conduction_band_eV": 0.23, "hole_mass_mₑ": 5.7, "hole_masses_by_direction_mₑ": {"at 11° from the normal to the ab plane": 2.8, "at 11° from a": 11, "along b": 13}, "hole_density_of_states_mass_mₑ": 10, "effective_density_of_valence_states_at_300_K_per_cm3": 8e+20, "valence_top_at": "Γ", "distance_to_the_next_valence_band_eV": 0.0}, "structure": {"cell": {"a": 6.159, "b": 10.403, "c": 8.18, "beta": 130.09}, "sites": [["C", "4e", 0.0689, 0.0953, 0.1409], ["C", "4e", 0.2132, 0.5616, 0.518], ["C", "4e", 0.2907, 0.0355, 0.1647], ["C", "4e", 0.4049, 0.5724, 0.1666], ["H", "4e", 0.2671, 0.5085, 0.1693], ["H", "4e", 0.3778, 0.6117, 0.5307], ["H", "4e", 0.3414, 0.5692, 0.0074], ["H", "4e", 0.3678, 0.671, 0.1901], ["Br", "4e", 0.1494, 0.2303, 0.33]], "relaxed_in": "r²SCAN+rVV10", "starting_structure": "a measured one from the Crystallography Open Database"}, "ground_state": {"method": "r²SCAN+rVV10", "program": "dft", "energy_above_hull_meV_per_atom": 111, "magnetic_order": "none"}, "notes_on_the_results": {"on_the_method": {"known_error": "We have no test on crystals of molecules or on bands as narrow as its holes', whose masses depend strongly on the functional, and whose real carriers often hop as small polarons."}}, "run_times": {"this_property": ["r²SCAN+rVV10 single point with band energies, 5 runs (36 atoms, 36 k-points): from 11 s (bands at 50 k-points) to 20 s (bands at 285 k-points) on 16 vCPUs (AMD EPYC), summing to 78 s.", "BoltzTraP2, band interpolation and Boltzmann transport (36 atoms, 4 bands, 554 irreducible k-points): 4 s on 4 vCPUs (AMD EPYC).", "Together these used 21 vCPU-minutes."]}}